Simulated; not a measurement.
{"formula": "C10H8Cl3N3OS", "space_group": "P-1", "property": "band gap", "method": {"name": "HSE06, without phonons or spin–orbit coupling, but for the values that name the coupling", "program": "dft", "known_error": ""}, "notes": ["Coordinates of k are in the reciprocal axes of the conventional cell."], "structure": {"cell": {"a": 7.221, "b": 8.501, "c": 9.905, "alpha": 97.64, "beta": 93.18, "gamma": 99.38}, "sites": [["C", "2i", 0.0015, 0.3352, 0.1712], ["C", "2i", 0.0641, 0.7404, 0.9746], ["C", "2i", 0.245, 0.2768, 0.9633], ["C", "2i", 0.2503, 0.3099, 0.3391], ["C", "2i", 0.3203, 0.3545, 0.1066], ["C", "2i", 0.3308, 0.8754, 0.5898], ["C", "2i", 0.345, 0.7861, 0.4645], ["C", "2i", 0.4107, 0.2451, 0.3801], ["C", "2i", 0.48, 0.8572, 0.6843], ["C", "2i", 0.4927, 0.2867, 0.5229], ["H", "2i", 0.0066, 0.4657, 0.1812], ["H", "2i", 0.0828, 0.8726, 0.9837], ["H", "2i", 0.0958, 0.7137, 0.7586], ["H", "2i", 0.1986, 0.7067, 1.0043], ["H", "2i", 0.2355, 0.1457, 0.9542], ["H", "2i", 0.3367, 0.3215, 0.8877], ["H", "2i", 0.332, 0.4861, 0.1146], ["H", "2i", 0.4593, 0.3279, 0.1318], ["O", "2i", 0.0644, 0.3147, 0.9312], ["N", "2i", 0.152, 0.3822, 0.4314], ["N", "2i", 0.188, 0.2977, 0.2044], ["N", "2i", 0.4188, 0.368, 0.6227], ["S", "2i", 0.2201, 0.4201, 0.591], ["Cl", "2i", 0.166, 0.992, 0.628], ["Cl", "2i", 0.2004, 0.7704, 0.3206], ["Cl", "2i", 0.4883, 0.0379, 0.1547]], "relaxed_in": "r²SCAN+rVV10", "starting_structure": "a measured one from the Crystallography Open Database"}, "values": {"band_gap_eV": 2.24, "gap_type": "direct", "valence_top_at": "zone-boundary point k = (0, 0.5, 0)", "conduction_bottom_at": "zone-boundary point k = (0, 0.5, 0)", "least_direct_gap_eV": 2.24, "band_gap_with_spin_orbit_eV": 2.24}, "ground_state": {"method": "r²SCAN+rVV10", "program": "dft", "energy_above_hull_meV_per_atom": 373, "band_gap_eV": 1.66, "magnetic_order": "none"}, "notes_on_the_results": {"notes": ["Spin–orbit coupling doesn't change the gap in r²SCAN on this structure, and so is taken not to change HSE06's.", "The remaining notes are on the crystal's structure and ground state.", "Its volume ends 6% smaller than in the measured structure from which it began. The calculation leaves out thermal and zero-point expansion."]}, "run_times": {"this_property": ["HSE06 single point with band energies (52 atoms, 18 k-points, bands at 6 k-points): 52 s on 32 vCPUs (Intel Xeon).", "r²SCAN single point, 2 runs (52 atoms): 20 s (18 k-points) and 46 s (72 k-points) on 16 vCPUs (Intel Xeon).", "r²SCAN single point with band energies, 2 runs (52 atoms, 18 k-points): 8 s (bands at 8 k-points) and 17 s (bands at 79 k-points) on 16 vCPUs.", "r²SCAN+SOC single point with band energies (52 atoms, 18 k-points, with a search for the band edges over many further k-points): 29 s on 16 vCPUs (Intel Xeon).", "Together these used 60 vCPU-minutes.", "Of these, the runs added for a study of the band edges with spin–orbit coupling (methods run: r²SCAN, r²SCAN+SOC) used 32 vCPU-minutes.", "A calculation may also rest on runs that weren't added for it."]}}